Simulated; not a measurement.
{"formula": "Rb3AmP2S8", "space_group": "P2_1", "property": "relaxed structure and formation energy", "method": {"name": "r²SCAN+rVV10", "program": "dft", "known_error": "On compounds of Pa to Cm in our tests, with or without rVV10, it missed over 50 measured formation enthalpies by 0.07 to 0.08 eV per atom and 147 volumes by 2.2% on average."}, "notes": ["DFT took every step of the relaxation. No distortion of lower symmetry was looked for, except any that an order of spins or orbitals brings, so the crystal may be unstable against one.", "The values with spin–orbit coupling rest on a further run, with no atom moved and the spins started along c. All the others leave it out. With Pa to Cm we haven't tested the coupling's effect on the formation energy against measurement, and it can differ much between functionals and between programs.", "The hull is built from a list of measured and predicted phases of these elements, in the same method. Most of those were relaxed by a learned potential and then loosely by DFT, which in a few left the potential's cell as it was.", "In our tests the cohesive energies of Th to Cm missed by up to 1 eV per atom.", "The density takes Am's mass number as 243.", "A label such as Rb1 counts that element's sites, in the structure's order.", "Our list of phases has no other structure of this formula, so none was compared.", "Nearly all the compounds of Am from which the hull is built are copies of like elements' compounds, so a missing competing phase is likelier than usual.", "A partly filled 5f shell has several states in r²SCAN, and a calculation can end in one that is up to 0.1 eV per atom above the lowest, with another gap and another ranking of the magnetic orders. In our tests against measurement, r²SCAN bound trivalent americium too weakly, by about 0.8 eV for each Am atom, and tetravalent by 0.4. So it can make americium divalent where it really isn't.", "The moments on americium are the spins alone, without the orbital moment. In trivalent americium, the usual kind, the orbital moment cancels the spin, so americium may really have no moment.", "Americium has no stable isotope, so this crystal is radioactive.", "r²SCAN+rVV10 can choose the wrong magnetic order, or give one to a crystal that really has none."], "caution": "Some of these results are doubtful; see the notes after them.", "structure": {"cell": {"a": 9.702, "b": 6.729, "c": 11.322, "beta": 89.63}, "sites": [["Rb", "2a", 0.0986, 0, 0.3464], ["Rb", "2a", 0.138, 0.5056, 0.0872], ["Rb", "2a", 0.341, 0.4934, 0.5686], ["Am", "2a", 0.3915, 0.9835, 0.8453], ["P", "2a", 0.1277, 0.0014, 0.6876], ["P", "2a", 0.404, 0.0222, 0.1624], ["S", "2a", 0.0571, 0.5055, 0.3914], ["S", "2a", 0.1462, 0.7564, 0.7957], ["S", "2a", 0.1578, 0.2468, 0.7921], ["S", "2a", 0.2302, 1.0089, 0.0631], ["S", "2a", 0.2997, 0.9898, 0.5819], ["S", "2a", 0.4, 0.2578, 0.2761], ["S", "2a", 0.4344, 0.575, 0.9509], ["S", "2a", 0.4214, 0.7654, 0.2577]], "relaxed_in": "r²SCAN+rVV10", "before_relaxation": {"source": "a guess, made by putting other elements into another crystal's structure, with its cell estimated from like compounds, by learned potentials and a fit to DFT's volumes", "space_group": "P2_1", "cell": {"a": 9.808, "b": 6.824, "c": 11.724, "beta": 90.55}, "sites": [["Rb", "2a", 0.1079, 0, 0.3505], ["Rb", "2a", 0.1444, 0.4941, 0.0967], ["Rb", "2a", 0.3257, 0.4988, 0.5855], ["Am", "2a", 0.3841, 0.9783, 0.8529], ["P", "2a", 0.1273, 0, 0.6917], ["P", "2a", 0.415, 0.0218, 0.1544], ["S", "2a", 0.0528, 0.5063, 0.3908], ["S", "2a", 0.1452, 0.7553, 0.7927], ["S", "2a", 0.1528, 0.2344, 0.7981], ["S", "2a", 0.2385, 0.9974, 0.0625], ["S", "2a", 0.2984, 0.9965, 0.5946], ["S", "2a", 0.4096, 0.2562, 0.2614], ["S", "2a", 0.4352, 0.5863, 0.9603], ["S", "2a", 0.4465, 0.7768, 0.2491]]}}, "values": {"formation_energy_eV_per_atom": -1.191, "energy_above_hull_meV_per_atom": 0, "cohesive_energy_eV_per_atom": 3.82, "band_gap_eV": 0.35, "gap_is_direct": false, "least_direct_gap_eV": 0.44, "density_g_per_cm3": 3.67, "volume_Å3_per_atom": 26.4, "magnetic_order": "ferromagnetic", "kind_of_order_is_decided_in_this_method": false, "net_moment_μB_per_formula_unit": 6.0, "formation_energy_with_spin_orbit_eV_per_atom": -1.199, "band_gap_with_spin_orbit_eV": 0.38, "dimensions_of_bonding": 3, "is_polar": true, "nearest_neighbours_Å": {"P–S": 2.01, "Am–S": 2.87, "Rb–S": 3.29}, "neighbours": {"Rb1": "9 S at 3.32 to 3.64 Å", "Rb2": "11 S at 3.29 to 3.97 Å", "Rb3": "10 S at 3.37 to 4.04 Å [1 more S at 4.46 Å]", "Am": "8 S at 2.87 to 3.12 Å", "P1 and P2": "4 S at 2.01 to 2.06 Å", "S1": "1 P at 2.01 Å and 5 Rb at 3.32 to 3.53 Å", "S2, S3, S6 and S8": "1 P at 2.04 to 2.06 Å, 1 Am at 2.87 to 2.94 Å and 4 Rb at 3.35 to 4.04 Å", "S4 and S5": "1 P at 2.03 to 2.05 Å, 1 Am at 2.92 to 3.12 Å and 4 Rb (3 at 3.32 to 3.51 and 1 at 3.87 to 3.97 Å)", "S7": "1 P at 2.05 Å, 2 Am at 2.93 and 3.03 Å and 1 Rb at 3.29 Å"}, "shortest_distances_of_other_pairs_Å": {"Am–P": 3.13, "Rb–P": 3.61}, "lowest_mixture_of_other_formulas": [{"formula": "RbAmP2S7", "space_group": "P2_1/c", "share_of_atoms": 0.461, "formation_energy_eV_per_atom": -0.98, "structure_is_by_analogy": true}, {"formula": "Rb3PS4", "space_group": "Pnma", "share_of_atoms": 0.433, "formation_energy_eV_per_atom": -1.205, "structure_is_from": "the Materials Project"}, {"formula": "Am3S4", "space_group": "I-43d", "share_of_atoms": 0.069, "formation_energy_eV_per_atom": -2.194, "structure_is_by_analogy": true}, {"formula": "Rb4P2S9", "space_group": "C2/c", "share_of_atoms": 0.037, "formation_energy_eV_per_atom": -0.937, "structure_is_by_analogy": true}], "energy_above_that_mixture_meV_per_atom": -32}, "notes_on_the_results": {"notes": ["Through its 8 S, Am shares a face with 1 P, edges with 2 P, and corners with 2 Am and 1 P. Through its 4 S, P1 shares a face with 1 Am. Through its 4 S, P2 shares edges with 2 Am, and a corner with 1 Am. That count leaves out Rb.", "The formation energy is relative to bcc Rb, double hcp Am (antiferromagnetic in r²SCAN+rVV10, unlike the real metal), black P (measured enthalpies usually start from red P or else from white P, which lies higher) and orthorhombic S₈.", "The magnetic order is undecided, since the lowest states are too close to rank with confidence.", "The band gap is indirect, from the zone-boundary point k = (0.5, 0, 0) to a point near k = (0.5, 0.33, 0.28). Both edges of the gap belong to the majority spin. The least direct gap within one spin lies at a point near k = (0.5, 0.13, 0). r²SCAN puts the filled 5f levels of americium too high and the empty ones too low, so the real gap may be much wider than r²SCAN's. Here k is in the reciprocal axes of the conventional cell.", "Spin–orbit coupling changes the gap by at most a third, and on average narrows the direct gaps by under a third of the least one, so the bands are taken not to be inverted by it."]}, "run_times": {"relaxation_and_ground_state": ["r²SCAN+rVV10 single point, 14 runs (spin-polarised): from 74 s (28 atoms, 24 k-points, light settings) to 9.2 min (56 atoms, 16 k-points, light settings) on 16 vCPUs (Intel Xeon), summing to 54 min.", "r²SCAN+rVV10 relaxation (28 atoms, 24 k-points, spin-polarised, 9 steps): 13 min on 16 vCPUs (Intel Xeon).", "r²SCAN+rVV10 single point with band energies, 3 runs (28 atoms, spin-polarised): from 2.6 min (18 k-points, bands at 20 k-points) to 6.0 min (60 k-points, bands at 75 k-points) on 16 vCPUs (Intel Xeon), summing to 13 min.", "r²SCAN+rVV10+SOC single point with band energies, 2 runs (28 atoms, 18 k-points): 22 min (bands at 20 k-points) and 99 min (with a search for the band edges over many further k-points) on 16 vCPUs (Intel Xeon).", "Together these used 53 vCPU-hours."]}}